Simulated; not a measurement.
{"formula": "La5Si4", "space_group": "P4_12_12", "property": "phonon-limited electrical resistivity", "method": {"name": "An attempt at harmonic phonons and their coupling to each spin's electrons by linear response in PBEsol, without spin–orbit coupling", "program": "dft", "known_error": "It leaves out magnons and disorder of the spins, and in our tests it gave 0.24 to 0.79 times the measured resistivities of seven magnets that are ordered at 300 K, and Fe's current a polarisation of 21%, against 77% measured in a film (arXiv:2412.20531)."}, "notes": ["It's in PBEsol since we don't run r²SCAN's linear response on magnets."], "caution": "The crystal's structure or ground state is in some doubt; see the notes after the results.", "values": {"resistivity_300K_microohm_cm": null}, "structure": {"cell": {"a": 8.048, "c": 15.755}, "sites": [["La", "4a", 0.1924, 0.1924, 0], ["La", "8b", 0.011, 0.6206, 0.697], ["La", "8b", 0.0225, 0.1261, 0.6255], ["Si", "8b", 0.0797, 0.2895, 0.809], ["Si", "8b", 0.1705, 0.8042, 0.9565]], "relaxed_in": "r²SCAN", "starting_structure": "a measured one from the Crystallography Open Database"}, "ground_state": {"method": "r²SCAN", "program": "dft", "energy_above_hull_meV_per_atom": 6, "magnetic_order": "ferromagnetic", "kind_of_order_is_decided_in_this_method": false}, "notes_on_the_results": {"notes": ["No value is given. PBEsol loses its moments, so the response would be of another state than the ground state's. Either state may be the real one.", "The remaining notes are on the crystal's structure and ground state.", "The magnetic order is undecided, since the lowest states are too close to rank with confidence. DFT often gives a metal weak moments that the real one lacks, so this one's may not be real."]}, "run_times": {"this_property": ["PBEsol single point (36 atoms, 8 k-points, spin-polarised): 99 s on 4 vCPUs (Intel Xeon Platinum 8259CL).", "PBEsol single point, 2 runs (36 atoms, 100 k-points): 22 s and 78 s (spin-polarised) on 16 vCPUs.", "PBEsol relaxation (36 atoms, 75 k-points, 6 steps): 78 s on 16 vCPUs (Intel Xeon).", "Together these used 54 vCPU-minutes."]}}